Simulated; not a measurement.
{"formula": "Sc4Ti3O12", "space_group": "P1", "property": "band gap under pressure", "method": {"name": "r²SCAN, from cells of slightly less and more volume with the shape and atoms relaxed, at 0 K", "program": "dft", "known_error": "In our tests of r²SCAN on nine mostly stiff crystals without moments, the gap's dE/d ln V was on average 1.0 eV from the measured one and its dE/dP 7 meV per GPa, though a soft crystal's error per GPa can be many times that."}, "notes": ["The remaining notes are on the crystal's structure and ground state.", "In a wide-gap oxide of Ti, V, Nb, Ta, Mo or W, the gap in r²SCAN is typically 0 to 15% below the measured edge of absorption, by our tests."], "caution": "Some of these results are doubtful; see the notes after them.", "values": {"gap_slope_with_pressure_meV_per_GPa": null, "gap_slope_with_log_volume_eV": null, "least_direct_gap_slope_with_log_volume_eV": null, "hydrostatic_bulk_modulus_GPa": 179}, "structure": {"cell": {"a": 5.9, "b": 5.964, "c": 6.047, "alpha": 99.46, "beta": 99.46, "gamma": 99.23}, "sites": [["Sc", "1a", 0, 0, 0], ["Sc", "1a", 0.0885, 0.5581, 0.2518], ["Sc", "1a", 0.5379, 0.2988, 0.193], ["Sc", "1a", 0.6964, 0.826, 0.4801], ["Ti", "1a", 0.237, 0.0824, 0.5354], ["Ti", "1a", 0.3799, 0.6953, 0.8724], ["Ti", "1a", 0.7577, 0.3969, 0.7302], ["O", "1a", 0.0671, 0.5955, 0.8984], ["O", "1a", 0.2057, 0.261, 0.2992], ["O", "1a", 0.3012, 0.7737, 0.5581], ["O", "1a", 0.3524, 0.9964, 0.9846], ["O", "1a", 0.4299, 0.3697, 0.7609], ["O", "1a", 0.4641, 0.6295, 0.1807], ["O", "1a", 0.5731, 0.126, 0.4758], ["O", "1a", 0.7016, 0.7491, 0.8108], ["O", "1a", 0.8083, 0.2817, 0.022], ["O", "1a", 0.8169, 0.5037, 0.4577], ["O", "1a", 0.9669, 0.8691, 0.286], ["O", "1a", 0.987, 0.1101, 0.6848]], "relaxed_in": "r²SCAN", "starting_structure": "a calculated one from the Alexandria database"}, "ground_state": {"method": "r²SCAN", "program": "dft", "energy_above_hull_meV_per_atom": 16, "band_gap_eV": 3.31, "magnetic_order": "none"}, "notes_on_the_results": {"notes": ["With 2% less and more volume (steps of 0.02 in ln V), and the shape and atoms relaxed, the pressure changes by +3.91 and −3.24 GPa, which is a bulk modulus of 179 GPa. Each 1% of volume changes a by 0.33%, b by 0.39% and c by 0.33%, and the angles too.", "The r²SCAN gap changes by +36 meV when squeezed and by −14 meV when stretched. Those make no single slope. The squeezed side alone gives a dE/d ln V of −1.78 eV and the stretched side −0.68, and neither counts as a result.", "The least direct gap changes by +32 meV when squeezed and by −5 meV when stretched. Those make no single slope. The squeezed side alone gives a dE/d ln V of −1.60 eV and the stretched side −0.27, and neither counts as a result."]}, "run_times": {"this_property": ["r²SCAN relaxation in a fixed cell, 11 runs (19 atoms, 210 k-points): from 58 s (5 steps) to 1.8 min (4 steps) on 16 vCPUs, summing to 12 min.", "r²SCAN single point with band energies, 3 runs (19 atoms, 48 k-points): from 13 s (bands at 98 k-points) to 17 s (bands at 94 k-points) on 16 vCPUs (AMD EPYC), summing to 44 s.", "Together these used 3.4 vCPU-hours."]}}